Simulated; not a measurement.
{"formula": "CaEu2(BO3)2", "space_group": "C2/m", "property": "band gap", "method": {"name": "HSE06, without phonons or spin–orbit coupling", "program": "our DFT code", "known_error": "In our tests on three rock-salt chalcogenides of divalent europium, HSE06's gap was 1 to 1.5 eV narrower than the measured one, and we have no test on its other compounds."}, "notes": ["With divalent europium this gap depends on the code: VASP's is usually about 0.3 eV narrower than our DFT code's.", "HSE06 with spin–orbit coupling isn't set up here for magnets.", "Coordinates of k are in the reciprocal axes of the conventional cell.", "The remaining notes are on the crystal's structure and ground state.", "r²SCAN can make the volume of a compound of divalent Eu 5% too small.", "r²SCAN puts europium's filled 4f states too high, so the real gap may be much wider than r²SCAN's.", "r²SCAN can choose the wrong magnetic order, or give one to a crystal that really has none."], "caution": "The crystal's structure or ground state is in some doubt; see the notes after the results.", "structure": {"cell": {"a": 9.27, "b": 5.271, "c": 6.434, "beta": 119.54}, "sites": [["Ca", "2a", 0, 0, 0], ["Eu", "4i", 0.2048, 0, 0.6818], ["B", "4i", 0.4524, 0, 0.2525], ["O", "4i", 0.2831, 0, 0.1489], ["O", "8j", 0.0409, 0.2747, 0.3017]], "relaxed_in": "r²SCAN", "starting_structure": "a calculated one, made by putting other elements into a structure from the Materials Project or the Crystallography Open Database and relaxing it with the learned potential PET-OMat"}, "values": {"band_gap_eV": 2.15, "gap_type": "direct", "valence_top_at": "Γ", "conduction_bottom_at": "Γ", "least_direct_gap_eV": 2.15, "band_gap_with_spin_orbit_eV": null}, "ground_state": {"method": "r²SCAN", "program": "our DFT code", "energy_above_hull_meV_per_atom": 18, "band_gap_eV": 0.2, "magnetic_order": "ferromagnetic"}, "notes_on_the_results": {"notes": ["Both edges belong to the majority spin.", "The valence bands are as high at the zone-boundary point k = (0, 0, 0.5), to within 0.01 eV.", "The remaining notes are on the crystal's structure and ground state.", "Going by its formulas, the lowest mixture of competing phases holds more trivalent Eu than the crystal does. r²SCAN binds that ion too weakly, and so puts the crystal too low against that mixture."]}, "run_times": {"this_property": ["Our DFT code, HSE06 single point with band energies (11 atoms, 60 k-points, bands at 4 k-points, spin-polarised): 22 s on 16 vCPUs (Intel Xeon)."]}}